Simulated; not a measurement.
{"formula": "SrCaSe2", "space_group": "R-3m", "property": "phonon spectrum", "method": {"name": "harmonic phonons by finite displacements in r²SCAN+rVV10", "program": "The DFT code for the forces and phonopy 4.13 for the interpolation, with our own scripts for the force constants and sums", "known_error": "In our tests of r²SCAN on insulators without moments, the highest optical frequency at Γ, without any longitudinal shift, was typically 1.3% from the measured one (91 crystals) and the entropy at 298 K 1.2% (62), with nine in ten within about 6 and 4%, but one soft polar mode was 30% too low."}, "notes": ["The force constants are from frozen waves at 8 distinct wavevectors, on a superlattice that is at least 17 Å across.", "The LO–TO splitting is from Born charges and ε∞ found by perturbation theory with r²SCAN.", "The optical frequencies at Γ are without the shift of the longitudinal modes.", "The sums over the modes are given whether or not the crystal survives to each temperature, and leave out anharmonicity and thermal expansion.", "An instability between the calculated wavevectors could be missed, as could a weak one to a uniform strain.", "The Debye temperature is that of a Debye spectrum with the same mean frequency, and can lie far from the usual one, which rests on the sound waves.", "The dispersion's lines are in the reciprocal axes of the conventional cell, and run from Γ up to the wave that doubles the primitive cell. A point with * is interpolated, which is least sure for the lowest branches, and can make a real mode imaginary. At ζ = 0 the longitudinal modes have their shift for that direction.", "Wavevectors q are in the reciprocal axes of the conventional cell.", "The remaining notes are on the crystal's structure and ground state.", "The gap in r²SCAN+rVV10 is typically 20 to 30% too narrow, by our tests."], "structure": {"cell": {"a": 4.295, "c": 21.062}, "sites": [["Sr", "3a", 0, 0, 0], ["Ca", "3b", 0, 0, 0.5], ["Se", "6c", 0, 0, 0.2456]], "relaxed_in": "r²SCAN+rVV10", "starting_structure": "a calculated one from the Alexandria database"}, "values": {"has_imaginary_modes": false, "highest_frequency_cm-1": 255, "optical_frequencies_at_gamma_cm-1": [121, 121, 122, 122, 152, 157, 170, 170, 225], "highest_longitudinal_frequency_at_gamma_cm-1": 255, "frequencies_at_zone_boundary_cm-1": {"q = (0, 0, 3/2)": [65, 65, 77, 77, 95, 108, 140, 140, 170, 170, 205, 254], "q = (0, 1/2, 1)": [75, 76, 110, 121, 121, 126, 134, 157, 161, 172, 179, 223], "q = (1/2, 0, 1/2)": [82, 99, 102, 116, 122, 135, 142, 154, 166, 168, 175, 210]}, "dispersion_cm-1": {"(ζ, 0, 0)": {"ζ = 0": [0, 0, 0, 121, 121, 122, 125, 152, 157, 170, 225, 241], "ζ = 3/8*": [77, 92, 101, 109, 121, 134, 142, 145, 167, 169, 181, 221], "ζ = 3/4": [57, 57, 85, 117, 125, 128, 141, 156, 161, 171, 200, 206], "ζ = 9/8*": [48, 63, 83, 84, 99, 133, 138, 140, 168, 169, 205, 241], "ζ = 3/2": [75, 76, 110, 121, 121, 126, 134, 157, 161, 172, 179, 223]}, "(ζ, ζ, 0)": {"ζ = 0": [0, 0, 0, 121, 121, 122, 125, 152, 157, 170, 225, 241], "ζ = 1/6*": [61, 81, 100, 108, 114, 134, 140, 143, 164, 173, 193, 224], "ζ = 1/4": [84, 96, 102, 118, 134, 134, 142, 144, 163, 177, 181, 204], "ζ = 1/3*": [94, 103, 103, 119, 133, 140, 141, 149, 159, 175, 189, 190], "ζ = 1/2": [75, 76, 110, 121, 121, 126, 134, 157, 161, 172, 179, 223]}, "(0, 0, ζ)": {"ζ = 0": [0, 0, 0, 121, 121, 122, 122, 157, 170, 170, 195, 255], "ζ = 3/8*": [19, 19, 27, 111, 111, 130, 130, 152, 170, 170, 197, 255], "ζ = 3/4*": [37, 37, 53, 99, 99, 136, 136, 139, 170, 170, 201, 255], "ζ = 9/8*": [54, 54, 78, 86, 86, 122, 139, 139, 170, 170, 204, 254], "ζ = 3/2": [65, 65, 77, 77, 95, 108, 140, 140, 170, 170, 205, 254]}}, "density_of_states": {"bin_width_cm-1": 20, "percent_of_modes": [0, 1, 2, 7, 11, 13, 17, 18, 16, 5, 6, 3, 0]}, "mean_frequency_cm-1": 137, "mean_frequency_by_element_cm-1": {"Sr": 121, "Ca": 171, "Se": 127}, "debye_temperature_of_the_mean_frequency_K": 262, "widest_gap_cm-1": 0, "zero_point_energy_meV_per_atom": 25.4, "vibrational_free_energy_meV_per_atom": {"50 K": 25, "100 K": 20, "200 K": -2, "298 K": -35, "600 K": -181, "1000 K": -435}, "vibrational_entropy_J_per_K_mol_atoms": {"50 K": 3.9, "100 K": 13.4, "200 K": 27.9, "298 K": 37.3, "600 K": 54.3, "1000 K": 67.0}, "isochoric_heat_capacity_J_per_K_mol_atoms": {"50 K": 8.8, "100 K": 18.1, "200 K": 22.9, "298 K": 24.0, "600 K": 24.7, "1000 K": 24.9}, "isochoric_specific_heat_at_298_K_J_per_g_K": 0.336, "mean_on_site_force_constant_N_per_m": {"Sr": 84, "Ca": 73, "Se": 81}, "rms_displacement_along_one_axis_at_298_K_Å": {"Sr": 0.094, "Ca": 0.097, "Se": 0.092}, "rms_displacement_along_one_axis_at_0_K_Å": {"Sr": 0.042, "Ca": 0.052, "Se": 0.043}, "rms_displacement_by_axis_at_298_K_Å": {"Sr": {"c": 0.095, "perpendicular to c": 0.093}, "Ca": {"c": 0.096, "perpendicular to c": 0.098}, "Se": {"c": 0.092, "perpendicular to c": 0.092}}}, "ground_state": {"method": "r²SCAN+rVV10", "program": "dft", "energy_above_hull_meV_per_atom": 10, "magnetic_order": "none"}, "notes_on_the_results": {"notes": ["The zone's boundary is listed only where a wave doubles the cell. The softest mode there has 57% of its kinetic energy on Sr and 43% on Se, and moves the atoms mostly perpendicular to c. Sr moves furthest.", "The spectrum has no gap wider than 6 cm⁻¹."]}, "run_times": {"this_property": ["r²SCAN+rVV10 single point, 7 runs (4 atoms, 256 k-points): 7 to 19 s each on 4 vCPUs (AMD EPYC), summing to 1.9 min.", "r²SCAN+rVV10 single point, 27 runs: from 9 s (8 atoms, 128 k-points) to 24 s (16 atoms, 64 k-points) on 16 vCPUs (AMD EPYC), summing to 7.0 min.", "r²SCAN DFPT permittivity and Born charges with their ground state (4 atoms, 108 k-points, further k-points of its own for the field's response): 20 s on 4 vCPUs (AMD EPYC).", "phonopy, phonon spectrum and thermal properties from given force constants (4 atoms): 2 s on 4 vCPUs (AMD EPYC).", "phonopy, phonon density of states from given force constants (4 atoms): 2 s on 4 vCPUs (AMD EPYC).", "phonopy, phonon dispersion from given force constants (4 atoms): 1 s on 4 vCPUs (AMD EPYC).", "Together these used 2.0 vCPU-hours."]}}